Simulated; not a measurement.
{"formula": "Ca3PtSi3", "space_group": "C2/m", "property": "optical response and colour of a metal", "method": {"name": "r²SCAN", "program": "dft", "known_error": "In our tests on 21 metals, its reflectance near 633 nm missed the measured one by 4 percentage points in the median, but by 19 to 28 in copper, TiN and AuAl₂, and in an earlier test by 38 in VN."}, "notes": ["The spectrum is that of independent particles, without local fields or spin–orbit coupling. The free electrons' damping isn't calculated, but taken as 0.1 eV. The transitions between bands are smeared by 0.1 eV, and their lifetimes, which would smooth peaks and dips, are left out.", "A reflectance is a flat surface's at normal incidence, and the colour is that of its mirror reflection in daylight. They and ε are means over polarisations. The film is free-standing and has that mean ε, and the sunlight is AM1.5G. The sphere is far smaller than the wavelength, and a value for a range is a mean over photon energy. The dip is the lowest clear local minimum from 390 to 750 nm, and its place is only rough.", "The lowest plasmon is taken as the first energy at which ε₁ rises through zero with an ε₂ under 2, or under 5 if that zero is sharp. The strongest peak of energy loss can lie far higher. Over 8 eV ε₁ often grazes zero, so the plasmon can be many eV wide, and another zero could have counted. Its energy hasn't been tested against measurement."], "structure": {"cell": {"a": 10.578, "b": 4.366, "c": 13.96, "beta": 111.01}, "sites": [["Ca", "4i", 0.0321, 0, 0.379], ["Ca", "4i", 0.103, 0, 0.9221], ["Ca", "4i", 0.248, 0, 0.2306], ["Pt", "4i", 0.2477, 0, 0.6042], ["Si", "4i", 0.3624, 0, 0.4624], ["Si", "4i", 0.3979, 0, 0.9237], ["Si", "4i", 0.4524, 0, 0.7682]], "relaxed_in": "r²SCAN", "starting_structure": "a calculated one from the Alexandria database"}, "values": {"unscreened_plasma_energy_of_free_electrons_eV": 2.96, "least_unscreened_plasma_energy_over_polarisations_eV": 2.0, "polarisation_of_plasmon_and_onset": "in the direction in which the crystal conducts best", "lowest_plasmon_eV": 14.21, "interband_onset_eV": null, "reflectance_percent": {"450 nm": 43, "550 nm": 39, "633 nm": 38, "650 nm": 36}, "permittivity_at_633_nm": {"ε1": 9.0, "ε2": 11}, "dip_in_reflectance": {"wavelength_nm": 690, "reflectance_percent": 35}, "interband_ε2": {"0.5 eV": 26, "0.75 eV": 18, "1 eV": 14, "1.25 eV": 11, "1.5 eV": 12, "2 eV": 12, "3 eV": 12, "5 eV": 7.0}, "colour_CIELAB": {"L*": 69, "a*": 0, "b*": -4, "C*": 4}, "sunlight_absorbed_by_an_opaque_piece_percent": 56, "daylight_through_a_10_nm_film_percent": 33, "width_of_hyperbolic_range_eV": 0.0, "absorption_of_a_small_sphere_in_water_um2_per_um3": {"400 to 700 nm": 14, "700 to 1350 nm": 8.8}, "mean_interband_ε2_from_800_to_2500_nm": 15}, "ground_state": {"method": "r²SCAN", "program": "dft", "energy_above_hull_meV_per_atom": 19, "magnetic_order": "none"}, "notes_on_the_results": {"notes": ["The free electrons' plasma energy is 2.96 eV (4.1 along b, 2.4 at 46° from c and 2.0 at 25° from a). The plasmon is given for light polarised in the direction in which the crystal conducts best. That polarisation's ε₁ first rises through zero at 1.59 eV, but with an ε₂ of 7.0 that is too damped to count as a plasmon. The lowest zero that is sharp, or has little loss, is the plasmon at 14.21 eV.", "Up to 8 eV, the mean ε₂ of the transitions between bands has a local peak of 14 at 2.6 eV. For light polarised in the direction in which the crystal conducts best, the ε₂ of the transitions between bands is already over 1 at 0.3 eV, the lowest energy that is looked at, so no onset is given. A clear window, in which it stays under 1 just above the plasmon, is looked for only where the plasmon lies under 5 eV.", "At 633 nm, by axis, ε is 4.0 + 6.9i along b, 6.4 + 10i at 34° from a and 17 + 17i at 13° from c. Depending on the polarisation, the reflectance runs from 30 to 47%, a contrast of 17 points.", "Between 0.5 and 5 eV, a small sphere of it in water absorbs with its most prominent peak at 1.64 eV, where its cross-section for each volume is 12 μm² per μm³ and ε is 0.53 + 6.8i for the polarisation that absorbs most. By 5 eV that cross-section has risen further, to 64. The sphere's plasmon needs ε₁ near −3.5 and a small ε₂.", "From 2.71 eV to 5.40 eV, ε₁ is negative for one polarisation and positive for another, and that is the widest of several such stretches. But to count as hyperbolic it has to be larger in size than ε₂ in both, and no such range is 0.05 eV wide. Within that stretch it comes nearest at 3.46 eV, where ε is −3.2 + 11i at 4° from c and 2.9 + 9.6i along b."]}, "run_times": {"this_property": ["r²SCAN single point with independent-particle optics (14 atoms, 225 k-points, 188 bands, k·p interpolation between the k-points): 66 s on 16 vCPUs (AMD EPYC)."]}}